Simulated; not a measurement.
{"formula": "TlCrOsO6", "space_group": "P312", "property": "altermagnetism and spin splitting", "method": {"name": "r²SCAN", "program": "dft", "known_error": "Its classing of a given order agreed with a second analysis for all 137 antiferromagnets in our tests, so it is as sure as the calculated order and structure."}, "notes": ["These values belong to the calculated collinear order, which may well not be the real one, and another order would have others.", "The values leave out spin–orbit coupling.", "The remaining notes are on the crystal's structure and ground state.", "A non-collinear magnetic order, of which none was calculated, may be lower.", "Without a U, r²SCAN can turn an insulating oxide or halide with moments into a metal.", "The magnetic orders were compared without spin–orbit coupling, which is strong on Os, and can change which is lowest.", "r²SCAN can give a metal moments that are too large, or that the real one lacks, and can choose the wrong order."], "caution": "The crystal's structure or ground state is in some doubt; see the notes after the results.", "values": {"is_altermagnet": false, "largest_spin_moment_within_a_sphere_μB": 2.12}, "structure": {"cell": {"a": 5.109, "c": 4.747}, "sites": [["Tl", "1a", 0, 0, 0], ["Cr", "1d", "1/3", "2/3", 0.5], ["Os", "1f", "2/3", "1/3", 0.5], ["O", "6l", 0.3723, 0.0028, 0.7212]], "relaxed_in": "r²SCAN", "starting_structure": "a calculated one from the Alexandria database"}, "ground_state": {"method": "r²SCAN", "program": "dft", "energy_above_hull_meV_per_atom": 94, "magnetic_order": "antiferromagnetic"}, "notes_on_the_results": {"notes": ["In the calculated order, spins are opposed in 2/3 of the Cr–Os pairs at 2.95 Å. The real crystal's pattern can be another.", "It isn't an altermagnet, since a translation takes one spin's atoms to the other's, which makes the two spins' bands the same at every k-point. None of the orders that were searched is one.", "The remaining notes are on the crystal's structure and ground state.", "In its magnetic order, a distortion strains the crystal by up to 0.5% and shifts atoms by up to 0.01 Å, which is averaged out in the structure that is given."]}}